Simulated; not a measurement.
{"formula": "C13H10BrNO", "space_group": "P2_1", "property": "relaxed structure and formation energy", "method": {"name": "r²SCAN+rVV10", "program": "dft", "known_error": "On molecular and organic crystals with hydrogen in our tests, none with a Hubbard U, it put 14 formation energies 0.1 eV per atom below their measured enthalpies, and made volumes 5% too small, on average. Its competing phases and elements may have used any of our builds. Put on one zero, their energies agreed within 0.13 meV per atom in nine of ten, but about one magnetic run in fifty ended in another state."}, "notes": ["The hull is built from a list of measured and predicted phases of these elements, in the same method. Most of those were relaxed by a learned potential and then loosely by DFT, which in a few left the potential's cell as it was.", "The formation energy leaves out zero-point energy, which matters with so much hydrogen.", "The cohesive energy is relative to free atoms, and not to free molecules.", "An organic compound can lie far above the hull and still keep, since its bonds change only over high barriers.", "The groups are judged by their atoms' distances, and leave out bonds to metals.", "A label such as C1 counts that element's sites, in the structure's order.", "The formation energy is relative to graphite, H₂ molecules, O₂ molecules, N₂ molecules and solid Br₂.", "Our list of phases has no other structure of this formula, so none was compared.", "In a crystal of molecules, the gap in r²SCAN+rVV10 was typically 35 to 45% narrower than by G₀W₀ in our tests."], "structure": {"cell": {"a": 3.829, "b": 10.492, "c": 13.041, "beta": 96.42}, "sites": [["C", "2a", 0.0241, 0, 0.1982], ["C", "2a", 0.0331, 0.5921, 0.7279], ["C", "2a", 0.1002, 0.0732, 0.374], ["C", "2a", 0.1311, 0.4388, 0.9743], ["C", "2a", 0.2207, 0.8912, 0.229], ["C", "2a", 0.2926, 0.9656, 0.4059], ["C", "2a", 0.2974, 0.462, 0.0767], ["C", "2a", 0.2888, 0.3675, 0.1525], ["C", "2a", 0.35, 0.8748, 0.3316], ["C", "2a", 0.3641, 0.0964, 0.7968], ["C", "2a", 0.3797, 0.0016, 0.7236], ["C", "2a", 0.4435, 0.3871, 0.252], ["C", "2a", 0.4715, 0.5786, 0.1033], ["H", "2a", 0.0115, 0.345, 0.9607], ["H", "2a", 0.1883, 0.6755, 0.7513], ["H", "2a", 0.1549, 0.2786, 0.1308], ["H", "2a", 0.2776, 0.82, 0.1731], ["H", "2a", 0.2213, 0.1842, 0.7783], ["H", "2a", 0.2477, 0.0167, 0.6466], ["H", "2a", 0.4003, 0.9529, 0.4856], ["H", "2a", 0.4293, 0.315, 0.3108], ["H", "2a", 0.3535, 0.638, 0.9671], ["H", "2a", 0.5021, 0.7905, 0.3549], ["O", "2a", 0.4825, 0.672, 0.0336], ["N", "2a", 0.1295, 0.5242, 0.9025], ["Br", "2a", 0.0037, 0.198, 0.4732]], "relaxed_in": "r²SCAN+rVV10", "before_relaxation": {"source": "a measured one from the Crystallography Open Database", "space_group": "P2_1", "cell": {"a": 3.97, "b": 10.54, "c": 13.2, "beta": 98}, "sites": [["C", "2a", 0.013, 0, 0.2], ["C", "2a", 0.038, 0.588, 0.7289], ["C", "2a", 0.098, 0.0721, 0.3723], ["C", "2a", 0.144, 0.4401, 0.9723], ["C", "2a", 0.196, 0.8928, 0.2325], ["C", "2a", 0.284, 0.9654, 0.4018], ["C", "2a", 0.293, 0.4635, 0.0766], ["C", "2a", 0.3, 0.3708, 0.148], ["C", "2a", 0.343, 0.8731, 0.3292], ["C", "2a", 0.372, 0.0916, 0.7996], ["C", "2a", 0.39, 0.0009, 0.7284], ["C", "2a", 0.418, 0.3895, 0.2476], ["C", "2a", 0.478, 0.5765, 0.1041], ["H", "2a", 0.0431, 0.3617, 0.9561], ["H", "2a", 0.1652, 0.6601, 0.7485], ["H", "2a", 0.2186, 0.2908, 0.1274], ["H", "2a", 0.2202, 0.8301, 0.1843], ["H", "2a", 0.253, 0.166, 0.7813], ["H", "2a", 0.2746, 0.0119, 0.6627], ["H", "2a", 0.3725, 0.954, 0.4702], ["H", "2a", 0.3763, 0.3321, 0.2978], ["H", "2a", 0.3925, 0.6452, 0.9801], ["H", "2a", 0.4769, 0.8021, 0.3473], ["O", "2a", 0.495, 0.6677, 0.0355], ["N", "2a", 0.143, 0.522, 0.9014], ["Br", "2a", 0.0057, 0.1915, 0.4697]]}}, "values": {"formation_energy_eV_per_atom": -0.058, "energy_above_hull_meV_per_atom": 253, "cohesive_energy_eV_per_atom": 5.16, "band_gap_eV": 2.37, "gap_is_direct": false, "least_direct_gap_eV": 2.54, "density_g_per_cm3": 1.76, "volume_Å3_per_atom": 10.01, "magnetic_order": "none", "covalent_groups_of_non_metals_per_formula_unit": {"C13H10BrNO": 1}, "dimensions_of_bonding": 0, "is_polar": true, "nearest_neighbours_Å": {"H–O": 1.01, "C–H": 1.08, "C–N": 1.3, "C–O": 1.34, "C–C": 1.38, "C–Br": 1.91}, "neighbours": {"C1": "2 C at 1.40 Å and 1 N at 1.40 Å", "C2, C5, C6, C8, C9, C10, C11 and C12": "1 H at 1.08 to 1.09 Å and 2 C at 1.38 to 1.40 Å (C–C–C 118 to 121°)", "C3": "2 C at 1.38 and 1.39 Å (122° apart) and 1 Br at 1.91 Å", "C4": "1 H at 1.09 Å, 1 N at 1.30 Å and 1 C at 1.43 Å (N–C–C 121°)", "C7": "3 C (1 at 1.40, 1 at 1.42 and 1 at 1.43 Å)", "C13": "1 O at 1.34 Å and 2 C at 1.40 and 1.42 Å", "H1, H2, H3, H4, H5, H6, H7, H8 and H10": "1 C at 1.08 to 1.09 Å", "H9": "1 O at 1.01 Å, facing 1 N at 1.65 Å (O–H···N 150°)", "O": "1 H at 1.01 Å and 1 C at 1.34 Å", "N": "2 C at 1.30 and 1.40 Å (121° apart)", "Br": "1 C at 1.91 Å"}, "lowest_mixture_of_other_formulas": [{"formula": "C", "share_of_atoms": 0.462}, {"formula": "NH4Br", "space_group": "P-43m", "share_of_atoms": 0.231, "formation_energy_eV_per_atom": -0.6, "structure_is_from": "the Materials Project"}, {"formula": "CH4", "space_group": "I-43m", "share_of_atoms": 0.192, "formation_energy_eV_per_atom": -0.258, "structure_is_from": "the Materials Project"}, {"formula": "H2O", "space_group": "R-3", "share_of_atoms": 0.115, "formation_energy_eV_per_atom": -1.067, "structure_is_from": "the Materials Project"}], "energy_above_that_mixture_meV_per_atom": 253}, "measured": ["Measured at an unlisted temperature: a = 3.970 Å, b = 10.540 Å, c = 13.200 Å and β = 98.00° (Ren and Jian, Acta Crystallographica E, 2008; COD 2219221). The relaxed volume is 4.8% smaller. In the measured cell, the relaxed fractional coordinates put every atom but H within 0.12 Å of its measured place, and every H within 0.32 Å. A measured place of H is often rough, above all where it was found with X-rays, which hardly see H and put it too near the atom that it is bonded to. One C atom's 2 nearest C in the measured crystal lie at a mean of 1.37 Å, and in the relaxed one the same atoms lie at a mean of 1.40 Å. Either the calculation or the measurement may be at fault, since published coordinates are often much less sure than the cell."], "notes_on_the_results": {"notes": ["DFT reaches this structure both by itself and after a learned potential has taken the relaxation's first steps. No distortion of lower symmetry was looked for, except any that an order of spins or orbitals brings, so the crystal may be unstable against one.", "The strongest bonds, judged by their lengths, form separate C₁₃H₁₀ONBr groups, and the shortest contact between those is H–H at 2.28 Å. Between atoms other than H it is C–O at 3.17 Å.", "No moments survive from a start with parallel spins.", "The band gap is indirect, from Γ to the zone-boundary point k = (0.5, 0, 0). The least direct gap lies at the zone-boundary point k = (0, 0, 0.5). Here k is in the reciprocal axes of the conventional cell."]}, "run_times": {"relaxation_and_ground_state": ["The learned potential PET-MAD, first guess at the structure, which DFT may not use (52 atoms): 29 s on 4 vCPUs (Intel Xeon).", "r²SCAN+rVV10 single point, 2 runs (52 atoms, 20 k-points, spin-polarised): 28 to 31 s each on 16 vCPUs (Intel Xeon).", "r²SCAN+rVV10 relaxation, 4 runs (52 atoms): from 19 s (24 k-points, 2 steps) to 97 s (20 k-points, 13 steps) on 16 vCPUs (Intel Xeon), summing to 2.9 min.", "r²SCAN+rVV10 single point with band energies, 2 runs (52 atoms, 24 k-points): 23 s (bands at 25 k-points) and 36 s (bands at 63 k-points) on 16 vCPUs (Intel Xeon).", "Together these used 80 vCPU-minutes."]}}